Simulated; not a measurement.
{"formula": "Tl3Y3HfS8", "space_group": "R-3m", "property": "orbital make-up of the electronic states", "method": {"name": "r²SCAN+rVV10, with Löwdin's projections of the states", "program": "our DFT code", "known_error": "In our tests on 61 crystals, our DFT code and VASP agreed within 0.05 eV on a centre and 1 point on a share nine times in ten, but another choice of orbitals often changes a share by 10 to 60% of itself, and typically moves a centre by 0.1 eV, or by 0.3 for an early metal's d and 0.7 for a metal's p."}, "notes": ["Our DFT code projects the states on free atoms' orbitals, made orthogonal by Löwdin's method, and our own script averages over energy, so counts and shares are approximate.", "A shell's centre is the mean energy of the middle 80% of its filled states, over all its element's atoms, and its marks are the means around their 10% and 90% points. Its count includes its share of the bonds, so a formally empty shell has one too.", "Energies are from the valence-band top, and states are counted down to −17 eV. A shell may have gaps between its marks, so its centre is a mean and needn't be a level. Weight in a distant band can pull a mark far out, and the centre too.", "The shares of the highest filled and the lowest empty state are means over any states that are degenerate with them. Those within 0.3 eV can differ, since a flatter band nearby can outweigh that state.", "The rest of the states lies in shells that aren't named, such as most elements' outer s, or in no orbital, as between the atoms. Most metals' empty p shells aren't projected on, so their neighbours' counts and shares take in part of that weight.", "The d shell of Y is wide enough to take in part of the neighbours' states, so its weight in the filled states can be too high.", "These states are calculated without spin–orbit coupling, which would split Hf 5d and Tl 6p.", "The remaining notes are on the crystal's structure and ground state.", "The gap in r²SCAN+rVV10 is typically 20 to 30% too narrow, by our tests."], "structure": {"cell": {"a": 7.827, "c": 22.537}, "sites": [["Tl", "9d", 0.5, 0, 0.5], ["Y", "9e", 0.5, 0, 0], ["Hf", "3a", 0, 0, 0], ["S", "6c", 0, 0, 0.2667], ["S", "18h", 0.1572, 0.8428, 0.0643]], "relaxed_in": "r²SCAN+rVV10", "starting_structure": "a calculated one from the Alexandria database"}, "values": {"filled_shells": {"Tl 6s": {"electrons_per_atom": 1.9, "centre_eV": -4.44, "lower_mark_eV": -6.1, "upper_mark_eV": -1.2}, "Tl 6p": {"electrons_per_atom": 0.9, "centre_eV": null, "lower_mark_eV": null, "upper_mark_eV": -2.1}, "Y 4d": {"electrons_per_atom": 1.8, "centre_eV": null, "lower_mark_eV": null, "upper_mark_eV": -1.7}, "Hf 5d": {"electrons_per_atom": 2.5, "centre_eV": null, "lower_mark_eV": null, "upper_mark_eV": -2.1}, "S 3p": {"electrons_per_atom": 4.7, "centre_eV": -2.59, "lower_mark_eV": -4.2, "upper_mark_eV": -1.3}}, "shares_within_0.3_eV_of_the_valence_band_top_percent": {"S 3p": 75, "Tl 6s": 20, "Y 4d": 1, "Tl 6p": 1, "the rest": 2}, "shares_within_0.3_eV_of_the_conduction_band_bottom_percent": {"Y 4d": 41, "Hf 5d": 31, "Tl 6p": 12, "S 3p": 8, "the rest": 8}, "shares_of_the_highest_filled_state_percent": {"S 3p": 77, "Tl 6s": 21, "the rest": 2}, "shares_of_the_lowest_empty_state_percent": {"Y 4d": 41, "Hf 5d": 32, "Tl 6p": 16, "S 3p": 3, "the rest": 8}}, "ground_state": {"method": "r²SCAN+rVV10", "program": "our DFT code", "energy_above_hull_meV_per_atom": 8, "magnetic_order": "none"}, "notes_on_the_results": {"notes": ["Part of Tl 6p lies far down, among the s bands, which pull its lower mark down to −12.5 eV, and can pull its centre too, which comes out at −5.09 eV, so neither is given as a value.", "Part of Y 4d lies far down, among the s bands, which pull its lower mark down to −12.3 eV, and can pull its centre too, which comes out at −3.90 eV, so neither is given as a value.", "Part of Hf 5d lies far down, among the s bands, which pull its lower mark down to −11.6 eV, and can pull its centre too, which comes out at −3.98 eV, so neither is given as a value."]}, "run_times": {"this_property": ["Our DFT code, r²SCAN+rVV10 single point with density of states (15 atoms, 4×4×4 k-mesh, 9×9×9 k-mesh for the density of states): 28 s on 16 vCPUs (AMD EPYC)."]}}